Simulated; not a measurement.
{"formula": "Zr3Ru5Si2", "space_group": "P4/mbm", "property": "Bader charges", "method": {"name": "r²SCAN, with Bader's analysis of the density", "program": "our DFT code", "known_error": "In our tests on over 100 crystals, our DFT code's and VASP's mean charges of an element differed by 0.01 e in the median, and by about 0.3 e at most, in perchlorates, where our DFT code's match a calculation with all the electrons."}, "notes": ["Sites are numbered by element in the order of the structure's list, and are given only where an element's atoms differ by 0.05 e or more.", "A Bader charge is not an oxidation state: in a salt it's usually smaller, and in an alloy it also counts how the atoms share the space.", "Our own script averages the atoms' charges, and gives any maximum of the density on a bond between two like atoms of a non-metal or metalloid to those atoms.", "Electrons between the atoms, as in an electride, count as an atom's unless the density has a maximum there."], "structure": {"cell": {"a": 9.818, "c": 3.276}, "sites": [["Zr", "2a", 0, 0, 0], ["Zr", "4g", 0.1733, 0.6733, 0], ["Ru", "2c", 0, 0.5, 0.5], ["Ru", "8j", 0.07, 0.2131, 0.5], ["Si", "4g", 0.3748, 0.8748, 0]], "relaxed_in": "r²SCAN", "starting_structure": "a calculated one from the Alexandria database"}, "values": {"mean_charges_e": {"Zr": 1.69, "Ru": -1.27, "Si": 0.63}, "charges_of_unlike_sites_e": {"Zr1": 1.58, "Zr2": 1.74, "Ru1": -1.16, "Ru2": -1.29}, "mean_basin_volumes_Å3": {"Zr": 13.2, "Ru": 19.7, "Si": 10.0}}, "ground_state": {"method": "r²SCAN", "program": "our DFT code", "energy_above_hull_meV_per_atom": 0, "magnetic_order": "none"}, "run_times": {"this_property": ["Our DFT code, r²SCAN single point with Bader charges (20 atoms, 288 k-points): 23 s on 16 vCPUs (AMD EPYC)."]}}